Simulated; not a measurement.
{"formula": "NdBO3", "space_group": "P-1", "property": "effective masses", "method": {"name": "r²SCAN without spin–orbit coupling or phonons, as the bare bands' conductivity masses, averaged over each edge's carriers at 300 K", "program": "Our DFT code and BoltzTraP2 26.3.1", "known_error": "We have no test with 4f electrons in the core, and in our tests against HSE06 with spin–orbit coupling, r²SCAN's mean masses were 8% off for the electrons of 12 semiconductors and 13% off for the holes of nine, which were mostly too light."}, "notes": ["A carrier's mass is the harmonic mean over directions.", "The distance to the next band is the least at one k-point, among the states within 0.1 eV of the edge.", "Real 4f levels, which are left out, can lie within the gap, and then take the place of a band edge.", "Coordinates of k are in the reciprocal axes of the conventional cell.", "The remaining notes are on the crystal's structure and ground state.", "A real form can lie above another if it is made at high pressure or temperature. DFT can also misrank two forms, as r²SCAN puts rutile above anatase, and hcp Co above bcc.", "Nd is calculated as trivalent, with its 4f electrons held in the core, so their moment and levels are left out. Its PAW file is pslibrary's, regenerated with an added f projector that was set by agreement with VASP.", "The gap in r²SCAN is usually too narrow, but the 4f levels that are left out, above all Pr's and Tb's, can really lie inside a wide gap, and make the real one narrower still."], "values": {"electron_mass_mₑ": 2.8, "electron_masses_by_direction_mₑ": {"at 17° from [10−1]": 2.1, "at 16° from [101]": 2.8, "at 15° from the normal to the ac plane": 3.8}, "electron_density_of_states_mass_mₑ": 5.7, "effective_density_of_conduction_states_at_300_K_per_cm3": 3.4e+20, "conduction_bottom_at": "zone-boundary point k = (0.5, −0.5, 0)", "distance_to_the_next_conduction_band_eV": 0.12, "hole_mass_mₑ": 2.8, "hole_masses_by_direction_mₑ": {"at 6° from [1−1−1]": 1.8, "at 6° from [01−1]": 2.4, "at 22° from [111]": 11}, "hole_density_of_states_mass_mₑ": 3.3, "effective_density_of_valence_states_at_300_K_per_cm3": 1.5e+20, "valence_top_at": "Γ", "distance_to_the_next_valence_band_eV": 0.08}, "structure": {"cell": {"a": 6.313, "b": 6.576, "c": 6.576, "alpha": 93.77, "beta": 107.98, "gamma": 107.18}, "sites": [["Nd", "2i", 0.0627, 0.3475, 0.2711], ["Nd", "2i", 0.4365, 0.215, 0.8093], ["B", "2i", 0.0233, 0.7864, 0.2423], ["B", "2i", 0.4954, 0.2742, 0.2745], ["O", "2i", 0.0265, 0.0268, 0.767], ["O", "2i", 0.0877, 0.3601, 0.6469], ["O", "2i", 0.1481, 0.7171, 0.1301], ["O", "2i", 0.3753, 0.8308, 0.799], ["O", "2i", 0.3794, 0.3843, 0.1284], ["O", "2i", 0.4629, 0.2705, 0.4684]], "relaxed_in": "r²SCAN", "starting_structure": "a measured one from the Crystallography Open Database"}, "ground_state": {"method": "r²SCAN", "program": "our DFT code", "energy_above_hull_meV_per_atom": 6, "magnetic_order_without_4f_moments": "none"}, "notes_on_the_results": {"notes": ["The remaining notes are on the crystal's structure and ground state.", "The crystal lies 6 meV per atom above another structure of this formula, a measured one (COD 7209470) in space group Pnma."]}, "run_times": {"this_property": ["Our DFT code, r²SCAN single point with band energies, 5 runs (20 atoms, 48 k-points): from 10 s (bands at 123 k-points) to 20 s (bands at 320 k-points) on 16 vCPUs (AMD EPYC), summing to 77 s.", "BoltzTraP2, band interpolation and Boltzmann transport (20 atoms, 7 bands, 642 irreducible k-points): 10 s on 4 vCPUs (Intel Xeon).", "Together these used 21 vCPU-minutes."]}}